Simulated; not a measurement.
{"formula": "BaSi4O9", "space_group": "P-6c2", "property": "spin–orbit splittings at the band edges", "method": {"name": "r²SCAN with spin–orbit coupling", "program": "dft", "known_error": "In our tests on 11 semiconductors with no atom heavier than tellurium, r²SCAN's split-off energies were typically 5% under the measured ones (in Carrier and Wei, arXiv:cond-mat/0403409), while its gaps are usually too narrow, and its spin splittings have had only one test against measurement (Sakano et al., arXiv:1205.3005)."}, "notes": ["The bands, and so the gap, were made self-consistent with spin–orbit coupling, with no atom moved.", "Coordinates of k are in the reciprocal axes of the conventional cell.", "The remaining notes are on the crystal's structure and ground state.", "The gap in r²SCAN is typically 20 to 30% too narrow, by our tests."], "values": {"r²SCAN_gap_without_the_coupling_eV": 5.05, "r²SCAN_gap_with_the_coupling_eV": 5.05, "valence_top_at": "near k = (0.49, 0.02, 0)", "conduction_bottom_at": "Γ", "valence_spin_splitting_meV": 0, "valence_spin_splitting_coefficient_α_eV_Å": "under 0.05", "conduction_spin_splitting_meV": 0, "conduction_spin_splitting_coefficient_α_eV_Å": "under 0.05"}, "structure": {"cell": {"a": 6.511, "c": 9.376}, "sites": [["Ba", "2a", 0, 0, 0], ["Si", "2c", "1/3", "2/3", 0], ["Si", "6k", 0.4544, 0.0328, 0.25], ["O", "6k", 0.4024, 0.2567, 0.25], ["O", "12l", 0.1103, 0.4395, 0.107]], "relaxed_in": "r²SCAN", "starting_structure": "a calculated one from the Materials Project"}, "ground_state": {"method": "r²SCAN", "program": "dft", "energy_above_hull_meV_per_atom": 9, "magnetic_order": "none"}, "notes_on_the_results": {"notes": ["Without the coupling, neither edge is a threefold level that lies clear of the other bands, so no split-off energy is given.", "Spins at the valence edge: the band's two branches lie within 1 meV of each other. Near M they have no splitting that is linear in k, or one with a coefficient under 0.05 eV Å.", "Spins at the conduction edge: the band's two branches lie within 1 meV of each other. Near Γ they have no splitting that is linear in k, or one with a coefficient under 0.05 eV Å."]}, "run_times": {"this_property": ["r²SCAN+SOC single point with band energies (28 atoms, 48 k-points, with a search for the band edges): 5.0 min on 16 vCPUs (AMD EPYC)."]}}